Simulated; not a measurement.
{"formula": "CdGa4P4S", "space_group": "R3m", "property": "point defect", "of": {"defect": "In on Cd's site"}, "method": {"name": "r²SCAN supercell at one k-point, searched from several starting structures in PBEsol, corrected for its size, and set against HSE06's band edges", "program": "VASP 6.6.1, with our DFT code for the band edges and the permittivity, and pydefect 0.10.1 for the correction", "known_error": "Twenty donors' levels were 0.15 eV from measured ones on average, but the seven deeper than 0.1 eV were 0.4 off and the worst 1.4; formation energies were 0.5 eV off for Schottky and Frenkel pairs, nearly all in halides, and a like calculation of neutral oxygen vacancies was 0.8 eV off."}, "notes": ["Charges from +1 to −1 were calculated, in a supercell of 70 atoms whose images lie 10.3 Å apart. There, at one mean-value k-point, away from Γ, VASP relaxed eleven defect structures with PBEsol, and then, with r²SCAN, the best at each charge that the defect held. A relaxation stops, often at its first step in the second functional, once it is predicted to gain under 4 meV more in the first or 8 meV in the second, and that gain is counted. One that runs out of steps may have up to 50 meV left. The size correction (after Kumagai and Oba) uses a static permittivity of 11.1 to 11.2 by axis.", "Only the nearest neighbours are listed, so longer bonds may be left out.", "The remaining notes are on the crystal's structure and ground state.", "The gap in r²SCAN is typically 20 to 30% too narrow, by our tests."], "caution": "Some of these results are doubtful; see the notes after them.", "structure": {"cell": {"a": 3.885, "c": 48.454}, "sites": [["Cd", "3a", 0, 0, 0], ["Ga", "3a", 0, 0, 0.1969], ["Ga", "3a", 0, 0, 0.4007], ["Ga", "3a", 0, 0, 0.5947], ["Ga", "3a", 0, 0, 0.7988], ["P", "3a", 0, 0, 0.0516], ["P", "3a", 0, 0, 0.2459], ["P", "3a", 0, 0, 0.4497], ["P", "3a", 0, 0, 0.8478], ["S", "3a", 0, 0, 0.6421]], "relaxed_in": "r²SCAN", "starting_structure": "a calculated one, made by putting other elements into a structure from the Materials Project or the Crystallography Open Database and relaxing it with the learned potential PET-OMat"}, "values": {"host_band_gap_eV": 2.36, "stable_charges": [1, -1], "further_charges_may_be_stable": true, "transition_levels": [{"charges": "+1/-1", "above_valence_band_eV": 1.98, "below_conduction_band_eV": 0.38}], "formation_energy_with_fermi_level_at_valence_band_top_eV": {"+1": -0.92, "-1": 3.03}, "formation_energy_with_fermi_level_in_mid_gap_eV": 0.26, "growth_for_these_energies": {"favours_the_defect": "most", "chemical_potentials_from_elements_at_0_K_eV": {"In": 0.0, "Cd": -0.21}, "in_equilibrium_with": ["the phases into which the crystal would decompose, in its place", "solid CdS from the Materials Project", "solid InS from the Materials Project"]}}, "ground_state": {"method": "r²SCAN", "program": "our DFT code", "energy_above_hull_meV_per_atom": 21, "magnetic_order": "none"}, "notes_on_the_results": {"notes": ["Aligned by the mean electrostatic potential, HSE06's valence-band top lies 0.25 eV below r²SCAN's, and its conduction-band bottom 0.20 eV above r²SCAN's, whose gap is 1.91 eV with the supercell's settings. Unless it is said below, a deep level stays put while those edges move, so its depth changes by that edge's shift.", "The level (+1/−1) takes more than one electron at once, but there the charge 0 lies 0.05 eV higher with its electron self-trapped (and its self-interaction taken out), so near that a negative U isn't shown.", "At a charge of +1, it has 3 S at 2.47 Å and 1 P at 2.51 Å, where Cd had 1 P at 2.50 Å and 3 S at 2.54 Å. At a charge of −1, it has 1 P at 2.63 Å, 3 S at 2.64 to 2.95 Å and 2 Cd at 3.02 Å, where Cd had 1 P at 2.50 Å and 3 S at 2.54 Å, and lies 0.8 Å off the site.", "These energies put the crystal 21 meV per atom above its competing phases of other formulas, which is within the functional's error, so it is taken as level with them, which narrows the chemical potentials' range or fixes them.", "The following capture's numbers are only for information, and aren't settled, since one of its two states is never stable. At a charge of 0 the defect can capture a hole from the valence-band top, which frees 2.02 eV. The atoms then move, by 4.7 amu^½ Å in mass-weighted distance, and give 0.46 eV to phonons, so the emission peaks at 1.56 eV. Of that relaxation, 0.03 eV is the correction for the cell's size, mostly for the ions' polarisation beyond it. The motion and its forces are only those within the cell. By the forces that set off that motion, the phonons' mean energy is 28 meV, and so the Huang–Rhys factor is 17. That makes the band 0.27 eV wide at half its height in the cold, and 0.38 eV at 300 K. The two states' parabolas cross 1.3 eV up, which is the classical barrier to capture without light. Any error in HSE06's gap passes into these energies. This capture is at the level (+1/0), 2.02 eV above the valence-band top and 0.34 eV below the conduction-band bottom. That isn't among the levels above, since the state at a charge of 0 misses being stable by 0.05 eV where it comes nearest. In that state the electron traps itself. 32% of its orbital is on one In, with 16% on one P and 18% in all on two S nearby. The In's 3 bonds to S, of 2.47 Å, lengthen by between 0.10 and 0.17 Å, and its bond to P, of 2.51 Å, lengthens by 0.11 Å. The In moves 0.30 Å relative to those neighbours.", "With the Fermi level at the valence-band top, the formation energy is 1.10 eV at a charge of 0. By these runs that charge is never stable.", "With the Fermi level less than 0.92 eV above the valence-band top its energy is below zero, so it would form until it had pushed the Fermi level back."]}, "run_times": {"this_property": ["Our DFT code, r²SCAN single point (10 atoms, 49 k-points): 6 s on 4 vCPUs (Intel Xeon Platinum 8375C).", "Our DFT code, HSE06 single point with band energies (10 atoms, 49 k-points, bands at 1 k-point): 39 s on 16 vCPUs (AMD EPYC).", "Our DFT code, r²SCAN single point with band energies (10 atoms, 121 k-points, bands at 4 k-points): 23 s on 4 vCPUs (Intel Xeon Platinum 8259CL).", "Our DFT code, r²SCAN DFPT Γ-point phonons, permittivity and Born charges with their ground state (10 atoms, 100 k-points, 675-point k-mesh for the density and further k-points of its own for the field's response): 76 s on 16 vCPUs (Intel Xeon).", "pydefect, finite-size charge corrections, 14 runs: 2 to 4 s each on 4 vCPUs (AMD EPYC), summing to 37 s.", "Its runs, timed or not, include those on the perfect crystal, and any on an element, but not those behind its hull of competing phases."]}}